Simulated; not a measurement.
{"title": "Diffusion of Cd through RhSi, by Si vacancies", "series": ["Cd in silicides, on a non-metal's site", "Guests in RhSi, on the Si site"], "method": "Plane-wave PAW DFT in our DFT code, in a neutral periodic cell of the ideal crystal, of fixed size, at 0 K, with no zero-point energy or spin–orbit coupling. The learned potential PET-OMat-S 1.0 proposed starting structures, and gives none of the values. r²SCAN relaxed them with quicker settings: a 2×2×2 k-mesh, a smearing of 0.2 eV, coarser grids, larger cores for a host's late metals, and plane waves that fade out around 390 eV. r²SCAN's energies are single points at those structures, on a 6×6×5 mesh (interpolated from a coarser one) with that cutoff at 450 eV and a search for lower electronic and magnetic states, and are extrapolated from a smearing of 0.1 eV to none. PBEsol, RPBE and optB86b-vdW gave single points on the coarse mesh, with spin only where r²SCAN has moments and with those structures stretched to each one's own lattice, and take r²SCAN's correction for the mesh.", "search": "The potential found 25 forms and tried 90 paths between them. r²SCAN then made 16 relaxations, screened the saddles that could matter by single points, and made 6 climbing-image elastic bands, from bent starts. No saddle's vibrations were calculated. The search allows one vacancy, within 4.9 Å of the guest, and at most one host atom on a wrong site, so it leaves out clusters of vacancies. This is diffusion through the perfect lattice, while in a real film grain boundaries are often much faster.", "definitions": "The migration barrier is the highest saddle of the lowest path found on which the guest can travel without end, over the defect's lowest form. The pair has to travel as a whole, so the vacancy must also get round the guest, or leave it and come back. A binding energy is positive where the two attract. The activation energies are the highest saddle over the lone guest on its site, with and without the cost of making the vacancy, and hold at low temperature while few guests are paired. But where a vacancy costs less than the binding energy, most guests on these sites are paired in equilibrium, so the one with equilibrium vacancies counts from the pair, and equals the migration barrier. Clusters aren't allowed for. A guest that prefers another sort of site has to pay that difference too. A removed host atom goes to a reservoir at either of two limits. Each is where the host meets that pure element (face-centred cubic Rh; diamond-cubic Si) or, if that comes first, where the other element's vacancies cost nothing. Each method has its own limits, which are named as in r²SCAN. These are outer bounds, which ignore antisites, the host's other compounds and any that the guest would form. A relaxation volume is by how much the defect would swell the crystal at a fixed shape (which the bulk modulus also assumes), and directions are on the conventional cell's three axes.", "known_errors": "Against measurements, the main method's activation energies with equilibrium vacancies, taken at a pure element's chemical potential or midway between the two and not at these records' narrower limits, were 51% off on average (2.25 eV, and at worst 101% too high, for Mo in MoSi₂) for 10 cases in TiC, ZrC, NbC, NiAl, MoSi₂, TiSi₂, CoSi₂ and TiN, and 9 were too high. That misses our mark for the values. The other functionals erred alike. The cell's size and the search's limits explain a part. The rest, which wasn't tested, is probably that real samples are off stoichiometry, and diffuse by clusters of defects or along boundaries. So diffusion in a real film may be many decades faster. The barrier wasn't checked apart from the other terms. In tests, a final mesh 1.6 times as dense moved 9 barriers by 0.01 eV on average (0.4% of their size, and 0.03 eV at most), and 21 vacancies' formation energies by 0.03 eV on average (1.4% of their size, and 0.13 eV at most). Cells of twice the size moved 14 barriers by 0.09 eV on average (3.0% of their size, and 0.39 eV at most), and 12 vacancies' formation energies by 0.07 eV on average (2.3% of their size, and 0.29 eV at most). VASP in our DFT code's place moved 7 barriers by 0.01 eV on average (0.3% of their size, and 0.02 eV at most), and 4 vacancies' formation energies by 0.01 eV on average (0.3% of their size, and 0.02 eV at most). The search can miss a lower path or form. Of 53 routes that a test searched again, twice as hard and with other potentials, 4 ended with a saddle or a resting form over 0.1 eV lower, and 2 with one that much higher, by up to 23% of the barrier. Binding energies are less sure in proportion. The denser mesh moved 7 of them by 0.03 eV on average (9% of their size, and 0.06 eV at most), and the larger cells moved 10 by 0.04 eV (10%, and 0.14 eV at most).", "host": {"name": "RhSi", "structure": "MnP type", "space_group": "Pnma (62)", "r²SCAN lattice constants, Å": [5.545, 3.092, 6.376], "r²SCAN bulk modulus, GPa": 218, "supercell": "96 sites, at least 11.26 Å from their images", "formation energy, eV per atom": {"r²SCAN": -0.85, "PBEsol": -0.88, "RPBE": -0.79, "optB86b-vdW": -0.78}, "r²SCAN mean Bader charges, e": {"Rh": -0.81, "Si": 0.81}, "r²SCAN chemical potentials, in eV from the pure elements'": {"Rh-rich": {"Rh": 0.0, "Si": -1.69}, "Si-rich": {"Rh": -1.69, "Si": 0.0}}}, "values": {"migration barrier, eV": {"r²SCAN": 1.17, "PBEsol": 1.13, "RPBE": 1.11, "optB86b-vdW": 1.11}, "vacancy's formation energy, eV": {"against pure Si": {"r²SCAN": 3.07, "PBEsol": 3.29, "RPBE": 2.79, "optB86b-vdW": 3.06}, "Rh-rich": {"r²SCAN": 1.38, "PBEsol": 1.52, "RPBE": 1.21, "optB86b-vdW": 1.49}, "Si-rich": {"r²SCAN": 3.07, "PBEsol": 3.29, "RPBE": 2.79, "optB86b-vdW": 3.06}}, "activation energy with equilibrium vacancies, eV": {"Rh-rich": {"r²SCAN": 2.04, "PBEsol": 2.24, "RPBE": 1.86, "optB86b-vdW": 2.18}, "Si-rich": {"r²SCAN": 3.73, "PBEsol": 4.01, "RPBE": 3.44, "optB86b-vdW": 3.75}}, "binding energy of the lowest pair, eV": {"r²SCAN": 0.51, "PBEsol": 0.4, "RPBE": 0.47, "optB86b-vdW": 0.42}, "activation energy at a fixed concentration of vacancies, eV": {"r²SCAN": 0.67, "PBEsol": 0.72, "RPBE": 0.65, "optB86b-vdW": 0.69}, "r²SCAN binding energy of a pair 4.83 Å apart, partly with the quicker settings, eV": 0.09, "the path's highest hop that moves the guest": {"in which": "the guest moves 2.24 Å", "its top over the lowest pair, eV": {"r²SCAN": 0.48, "PBEsol": 0.48, "RPBE": 0.39, "optB86b-vdW": 0.46}}, "directions": "That barrier is for travel along [0 1 0] or any equivalent. A vacancy that goes further than 4.9 Å from the guest wasn't tried, and might open more directions at that barrier.", "migration barrier in all three dimensions (an upper bound), eV": {"r²SCAN": 2.32, "PBEsol": 2.39, "RPBE": 2.16, "optB86b-vdW": 2.25}, "agreement": "r²SCAN, PBEsol, RPBE and optB86b-vdW put the migration barrier from 1.11 to 1.17 eV, a spread of 5% of r²SCAN's value."}, "rates": {"about": "Each is log₁₀ of a rate in s⁻¹, as ν exp(−E/kT) with that functional's energy. ν is 8.8 THz, the frequency in a sine-shaped well of the limiting hop's r²SCAN height, length and mass. That leaves out the entropy and the number of equivalent hops, which can add two or more decades, and an error of 0.1 eV is 0.75 decades at 400 °C.", "one pair's passages over the highest saddle": {"100 °C": {"r²SCAN": -2.9, "PBEsol": -2.3, "RPBE": -2.1, "optB86b-vdW": -2.1}, "400 °C": {"r²SCAN": 4.2, "PBEsol": 4.5, "RPBE": 4.6, "optB86b-vdW": 4.6}, "800 °C": {"r²SCAN": 7.4, "PBEsol": 7.7, "RPBE": 7.7, "optB86b-vdW": 7.7}}}, "the lowest form, in r²SCAN": {"form": "The guest is on a site of Si, 0.23 Å from its centre. Empty site: Si (2.4 Å from the guest).", "guest's nearest atoms' distances, Å": {"Rh": [2.59, 2.61, 2.62, 2.66, 2.66, 2.82], "Si": [2.65, 2.83, 3.23]}, "guest's Bader charge, e": 0.38, "guest's Bader volume, Å³": 15.7, "guest's moment, μB": 0.0, "relaxation volume, Å³": 4.6, "atoms around the guest (x y z from it, Å)": "Rh -0.93 -1.54 1.87; Rh -0.90 0.27 -2.43; Rh 1.99 0.21 -1.70; Si -1.96 1.66 -0.66; Rh 1.89 -1.51 1.10; Rh -0.99 1.81 1.68; Rh 1.86 1.85 1.05; Si 0.08 -2.83 0.08; Si 0.11 3.23 0.08; Si 0.81 -1.32 -3.13"}, "the highest saddle, in r²SCAN": {"on a hop in which": "an atom of Si moves 1.6 Å", "that atom's nearest atoms' distances, Å": {"Rh": [2.27, 2.34, 2.48, 2.49, 2.73], "Cd": [2.45], "Si": [2.86]}, "guest's nearest atoms' distances, Å": {"Si": [2.45, 2.93, 3.11], "Rh": [2.52, 2.57, 2.64, 2.64, 2.68, 2.7]}, "guest's Bader charge, e": 0.32, "guest's Bader volume, Å³": 14.9, "guest's moment, μB": 0.0, "relaxation volume, Å³": 6.8, "atoms around the guest (x y z from it, Å)": "Si -2.37 0.55 -0.23; Rh 1.75 0.11 -1.81; Rh 1.64 -1.68 1.06; Rh -1.23 -1.55 1.75; Rh 1.61 1.82 1.03; Rh -1.22 0.12 -2.38; Rh -1.26 1.70 1.68; Si -0.19 -2.92 0.01; Si -0.20 3.10 0.00"}, "path": {"about": "Energies here are r²SCAN's with the quicker settings, over form A, which is the lowest with the final ones. These hops can be repeated without end, and each round advances the guest by 1.55 Å along [0 1 0] on average.", "forms": {"A": {"energy, eV": 0.0, "form": "The guest is on a site of Si, 0.23 Å from its centre. Empty site: Si (2.4 Å from the guest)."}, "B": {"energy, eV": 1.08, "form": "The guest is on a site of Si, 0.22 Å from its centre. Empty or shared sites: Si (2.8 Å from the guest), Si (2.8 Å from the guest). An atom of Si (2.4 Å from the guest) lies off the sites, 2.3 Å from an atom of Rh."}}, "hops": [{"from": "A", "to": "B", "in which": "an atom of Si moves 1.6 Å", "top, eV": 1.16}, {"from": "B", "to": "A", "in which": "an atom of Si moves 1.6 Å", "top, eV": 1.16}, {"from": "A", "to": "A", "in which": "the guest moves 2.24 Å", "top, eV": 0.49}]}, "run_times": ["r²SCAN relaxation of the perfect supercell, in our DFT code (96 atoms): 36 s on 16 vCPUs (AMD EPYC).", "r²SCAN single points at the full cutoff, on the fine mesh with a search for lower electronic states, and on the coarse mesh, in our DFT code, 8 runs (95 to 96 atoms): 31 to 67 s each on one H100.", "single points in PBEsol, RPBE, optB86b-vdW, in our DFT code, 4 runs (95 to 96 atoms): 8 to 25 s each on one H100.", "relaxations of a reference crystal or molecule in each functional, in our DFT code, 8 runs (1 to 8 atoms): 6 to 69 s each on 8 vCPUs (AMD EPYC, Intel Xeon 6975P-C, Intel Xeon Platinum 8488C).", "a search for forms and paths with the learned potential PET-OMat-S 1.0, which only proposes structures (95 atoms): 500 s on 8 vCPUs (Intel Xeon).", "a stretch of the search for the lowest path, which is many r²SCAN relaxations and elastic bands, in our DFT code (95 atoms): 148 s on one H100.", "a search for single sites' forms with the learned potential PET-OMat-S 1.0, which only proposes structures, 2 runs (95 to 96 atoms): 54 to 235 s each on 4 vCPUs (AMD EPYC).", "r²SCAN relaxations of one site, in our DFT code, 2 runs (95 to 96 atoms): 40 to 111 s each on 8 vCPUs (AMD EPYC, AMD EPYC 9755)."]}